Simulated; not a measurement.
{"formula": "Cr5Te4Se4", "space_group": "C2/m", "property": "plasma frequency and Fermi velocity", "method": {"name": "r²SCAN", "program": "The DFT code and BoltzTraP2 26.3.1", "known_error": "In our tests on 28 metals, its plasma frequencies missed the measured ones by 13% in the median and were mostly too high, most of all in the magnets Fe and FeSn, at 1.7 and 2.6 times the measured."}, "notes": ["BoltzTraP2 interpolated the bands from 186 irreducible k-points. The sums over the Fermi surface are at 300 K, without spin–orbit coupling. The plasma frequency is Drude's, unscreened. All electrons are taken to have one mean free path λ, which isn't calculated. Correlations that make electrons heavier are left out.", "These are the figures of the magnetic order that is given, and can change much with that order.", "The remaining notes are on the crystal's structure and ground state.", "Without a U, r²SCAN can turn an insulating sulfide or selenide with moments into a metal, as r²SCAN did GaV₄S₈ in our tests, though most such metals had no gap in HSE06 either.", "r²SCAN can give a metal moments that are too large, or that the real one lacks, and can choose the wrong order.", "r²SCAN's large moments on Cr made several metals' volumes over 5% too large in our tests."], "values": {"plasma_frequency_eV": 2.0, "rms_fermi_velocity_1e5_m_per_s": 3.12, "resistivity_times_mean_free_path_1e-16_ohm_m2": 42.8, "lowest_plasma_frequency_eV": 1.83, "highest_plasma_frequency_eV": 2.19, "resistivity_times_mean_free_path_along_best_axis_1e-16_ohm_m2": 37.9, "resistivity_times_mean_free_path_along_worst_axis_1e-16_ohm_m2": 48.2, "spin_polarisation_of_current_percent": 41}, "structure": {"cell": {"a": 12.339, "b": 7.608, "c": 8.438, "beta": 129.86}, "sites": [["Cr", "2a", 0, 0, 0], ["Cr", "4h", 0, 0.2642, 0.5], ["Cr", "4i", 0.265, 0, 0.0112], ["Te", "8j", 0.2112, 0.2498, 0.1932], ["Se", "4i", -0.0008, 0, 0.3012], ["Se", "4i", 0.4823, 0, 0.6859]], "relaxed_in": "r²SCAN", "starting_structure": "a calculated one from the Open Quantum Materials Database"}, "ground_state": {"method": "r²SCAN", "program": "dft", "energy_above_hull_meV_per_atom": 25, "magnetic_order": "ferromagnetic"}, "notes_on_the_results": {"notes": ["The plasma frequency is 2.19 eV at 16° from the normal to the bc plane, 1.95 along b and 1.83 at 16° from c, with a root mean square of 2.00.", "The resistivity times λ is 37.9 × 10⁻¹⁶ Ω m² at 13° from the normal to the bc plane, 43.6 along b and 48.2 at 13° from c, with a harmonic mean of 42.8.", "The mean plasma frequency is 1.68 eV for the majority spin and 1.08 eV for the minority spin, which add in squares. In these sums the two spins have 0.31 and 0.06 states per eV and atom, with root-mean-square velocities of 2.86 and 4.19 × 10⁵ m/s. With one relaxation time, the current's spin polarisation is 41%, in favour of the majority spin."]}, "run_times": {"this_property": ["r²SCAN single point with band energies, 3 runs (13 atoms, 360 k-points, spin-polarised): from 36 s (bands at 76 k-points) to 1.8 min (bands at 320 k-points) on 16 vCPUs (AMD EPYC), summing to 3.4 min.", "BoltzTraP2, band interpolation and Boltzmann transport, 2 runs (13 atoms, 10 bands): 3 s (76 irreducible k-points) and 3 s (186 irreducible k-points) on 4 vCPUs (Intel Xeon).", "Together these used 55 vCPU-minutes."]}}